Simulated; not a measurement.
{"formula": "La4FeZn3", "space_group": "P4/mmm", "property": "magnetic ground state among collinear orders", "method": {"name": "r²SCAN", "program": "dft", "known_error": "On metals of V to Ni other than oxides and halides in our tests, it told rightly whether a magnet has a net moment or is an antiferromagnet in 82 of 96, made strong magnets' net moments 14% too large on average, and gave moments to 13 of 22 that have no magnetic order. Its competing phases and elements may have used any of our builds. Put on one zero, their energies agreed within 0.13 meV per atom in nine of ten, but about one magnetic run in fifty ended in another state."}, "notes": ["The moments are spins alone, and a site's is that within a sphere whose radius is about 0.4 of its atom's shortest bond.", "A label such as La1 counts that element's sites, in the structure's order.", "Moments that are too large can reverse the polarisation's sign, as they do in iron.", "r²SCAN puts the magnetic metals Cr, Fe and Co too low in energy beside many of their compounds, so one that has been made can seem unstable, most of all where that element is among its competing phases.", "In our tests r²SCAN made most magnetic metals' net moments too large, a few by over half. A weak moment can be several times too large, and even a large one may not be real."], "caution": "Some of these results are doubtful; see the notes after them.", "values": {"magnetic_order": "ferromagnetic", "kind_of_order_is_decided_in_this_method": false, "net_moment_μB_per_formula_unit": 2.3, "magnetisation_T": 0.13, "site_moments_μB": {"La1": -0.18, "La2": 0.06, "Fe": 2.8}, "spin_polarisation_at_fermi_level_percent": -14, "list_of_orders": [{"order": "spins opposed in none of the Fe–Fe pairs at 3.73 Å and all at 14.95 Å", "energy_meV_per_magnetic_atom": -4.6}, {"order": "parallel spins", "energy_meV_per_magnetic_atom": 0}, {"order": "spins opposed in none of the Fe–Fe pairs at 3.73 Å and half at 14.95 Å", "energy_meV_per_magnetic_atom": 1.9}, {"order": "spins opposed in 1/4 of the Fe–Fe pairs at 3.73 Å and none at 14.95 Å", "energy_meV_per_magnetic_atom": 50}, {"order": "spins opposed in all of the Fe–Fe pairs at 3.73 Å and all at 14.95 Å", "energy_meV_per_magnetic_atom": 218}]}, "structure": {"cell": {"a": 3.734, "c": 14.947}, "sites": [["La", "2g", 0, 0, 0.1185], ["La", "2g", 0, 0, 0.3736], ["Fe", "1c", 0.5, 0.5, 0], ["Zn", "1d", 0.5, 0.5, 0.5], ["Zn", "2h", 0.5, 0.5, 0.2465]], "relaxed_in": "r²SCAN", "starting_structure": "a guess, made by putting other elements into a known structure and scaling its cell"}, "ground_state": {"method": "r²SCAN", "program": "dft", "energy_above_hull_meV_per_atom": 103}, "notes_on_the_results": {"notes": ["By their coarse meshes of k-points, the list's energies can be several meV off.", "The polarisation is averaged over about 0.1 eV, and is negative since it favours the minority spin.", "The magnetic order is undecided, since the lowest states are too close to rank with confidence. One of them has opposed spins and no net moment, and the values are for another.", "This is the lowest state found from 11 collinear starts. The list's distances and energies, per Fe, are from rougher runs with fewer k-points, on the structure relaxed from parallel spins. With the two compared states relaxed and with the full k-points, the best other state lies 0.2 meV per Fe higher. The list leaves out further states, from +111 up.", "In its magnetic order, a distortion strains the crystal by up to 0.3%, which is averaged out in the structure that is given.", "The search for the ground state has two passes, and its times and messages cover both. That descent is used where it ends clearly lower. The competing phases had no such descent, so a magnetic one may have a lower state too, which would raise the crystal against it. Other runs, those with parallel spins too, may have ended in higher fillings of the orbitals with no warning, so the differences between the magnetic orders can be off either way.", "The filling of the orbitals can lower the symmetry, and so split sites and k-points that would be equivalent. The space group, polarity and names of k-points here are those of the structure with any slight distortion averaged out. To within 0.01 Å, the relaxed atoms themselves have the space group Cmmm."]}}